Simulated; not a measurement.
{"formula": "SeCl4", "space_group": "C2/c", "property": "a calculation that gave no result", "of": "the cohesive energy", "method": {"name": "diffusion Monte Carlo on cohesion, starting from the crystal as relaxed in r²SCAN+rVV10", "program": "Quantum ESPRESSO 7.5; QMCPACK 4.4.0", "in_general": "Fixed-node diffusion Monte Carlo on LDA's orbitals with ccECP pseudopotentials, extrapolated from two supercells and two time steps, without vibrations or spin–orbit coupling. In our tests this set-up missed twelve simple crystals' measurements without zero-point energy (Goldzak et al., 2022) by 0.05 eV per atom on average and 0.12 at most. r²SCAN's average was 0.06. This set-up missed some compounds of Ti or later groups' metals by up to 0.8. Quantum ESPRESSO gives the crystal's orbitals and size corrections, and QMCPACK its energy. The free atoms are QMCPACK's on PySCF's orbitals, or PySCF's alone for H, Li, Be, Na and Mg. Our own scripts extrapolate the energies."}, "notes": ["Its times may leave out other runs that it had begun."], "structure": {"cell": {"a": 16.237, "b": 9.946, "c": 14.594, "beta": 116.78}, "sites": [["Se", "8f", 0.0015, 0.231, 0.3919], ["Se", "8f", 0.1416, 0.4773, 0.8193], ["Cl", "8f", 0.0006, 0.4927, 0.8754], ["Cl", "8f", 0.0005, 0.0102, 0.3759], ["Cl", "8f", 0.1101, 0.2442, 0.0633], ["Cl", "8f", 0.1159, 0.2431, 0.5466], ["Cl", "8f", 0.1287, 0.2549, 0.8098], ["Cl", "8f", 0.1304, 0.2473, 0.3152], ["Cl", "8f", 0.2409, 0.4925, 0.7555], ["Cl", "8f", 0.2421, 0.4833, 0.9831]], "relaxed_in": "r²SCAN+rVV10", "starting_structure": "a measured one from the Crystallography Open Database"}, "notes_on_the_results": {"notes": ["The calculation failed on SeCl₄ in C2/c. In one of its supercells the walk, or the fit of its trial wavefunction, was unstable."]}, "run_times": {"this_calculation": ["Quantum ESPRESSO, LDA ground states without and with the KZK finite-size correction (40 atoms, 32 k-points, 150 Ry cutoff): 25 min on 32 vCPUs (AMD EPYC)."]}}